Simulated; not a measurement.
{"formula": "Ba2AlTeO6", "space_group": "R-3m", "property": "spin–orbit splittings at the band edges", "method": {"name": "r²SCAN with spin–orbit coupling", "program": "dft", "known_error": "In our tests on 11 semiconductors with no atom heavier than tellurium, r²SCAN's split-off energies were typically 5% under the measured ones (in Carrier and Wei, arXiv:cond-mat/0403409), while its gaps are usually too narrow, and its spin splittings have had only one test against measurement (Sakano et al., arXiv:1205.3005)."}, "notes": ["The bands, and so the gap, were made self-consistent with spin–orbit coupling, with no atom moved.", "The crystal has an inversion, which with time reversal keeps every level twofold, so no band's spins are split.", "Coordinates of k are in the reciprocal axes of the conventional cell.", "The remaining notes are on the crystal's structure and ground state.", "The gap in r²SCAN is typically 20 to 30% too narrow, by our tests."], "structure": {"cell": {"a": 5.839, "c": 28.908}, "sites": [["Ba", "6c", 0, 0, 0.1246], ["Ba", "6c", 0, 0, 0.2854], ["Al", "6c", 0, 0, 0.4056], ["Te", "3a", 0, 0, 0], ["Te", "3b", 0, 0, 0.5], ["O", "18h", 0.1479, 0.8521, 0.4583], ["O", "18h", 0.16, 0.84, 0.6227]], "relaxed_in": "r²SCAN", "starting_structure": "a calculated one from the Alexandria database"}, "values": {"r²SCAN_gap_without_the_coupling_eV": 2.76, "r²SCAN_gap_with_the_coupling_eV": 2.76, "valence_top_at": "near k = (0.33, 0.33, 0)", "conduction_bottom_at": "Γ", "valence_spin_splitting_meV": 0, "valence_spin_splitting_coefficient_α_eV_Å": 0, "conduction_spin_splitting_meV": 0, "conduction_spin_splitting_coefficient_α_eV_Å": 0}, "ground_state": {"method": "r²SCAN", "program": "dft", "energy_above_hull_meV_per_atom": 102, "magnetic_order": "none"}, "notes_on_the_results": {"notes": ["Without the coupling, neither edge is a threefold level that lies clear of the other bands, so no split-off energy is given."]}, "run_times": {"this_property": ["r²SCAN+SOC single point with band energies (20 atoms, 32 k-points, with a search for the band edges over many further k-points): 14 s on 16 vCPUs (AMD EPYC)."]}}